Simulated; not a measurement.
{"formula": "Co2HfGe", "space_group": "Cmcm", "property": "electric field gradients and quadrupole couplings", "method": {"name": "r²SCAN", "program": "dft", "known_error": "In our tests on 74 crystals, none a known magnet or with a U, 83 quadrupole couplings lay typically 10% from the measured ones, but small ones can be far off, and in four salts with nearly degenerate d orbitals Fe's Mössbauer splittings were mostly 1.6 to 3 times too large."}, "notes": ["The gradients are for atoms at rest. Vzz is the tensor's principal value of largest size. A coupling is the size of eQVzz/h, for the isotope's tabulated quadrupole moment Q (Stone, IAEA, INDC(NDS)-0833, 2021).", "Spin–orbit coupling is left out, which can move the gradients at and beside Hf. In our tests it moved some heavy elements' by next to nothing, and Bi's in Bi₂Se₃ by over half.", "The gradients are those of the magnetic state, whose order, uneven filling of the orbitals or slight distortion can give a site a gradient or an asymmetry that the structure's symmetry forbids. Where it makes a site's atoms differ, the largest is given. An NQR line leaves out the hyperfine field of that order, which would split it.", "The remaining notes are on the crystal's structure and ground state.", "r²SCAN puts the magnetic metals Cr, Fe and Co too low in energy beside many of their compounds, so one that has been made can seem unstable, most of all where that element is among its competing phases.", "r²SCAN can choose the wrong magnetic order, or give one to a crystal that really has none."], "caution": "The crystal's structure or ground state is in some doubt; see the notes after the results.", "values": {"sites": {"Co": {"Vzz_1e21_V_per_m2": 4.22, "asymmetry": 0.04, "Vzz_axis": "along a", "isotope": "59Co", "quadrupole_coupling_size_MHz": 42.8, "highest_NQR_line_MHz": 9.17}, "Hf": {"Vzz_1e21_V_per_m2": 14.3, "asymmetry": 0.2, "isotope": "177Hf", "quadrupole_coupling_size_MHz": 1168, "highest_NQR_line_MHz": 249}, "Ge": {"Vzz_1e21_V_per_m2": 7.46, "asymmetry": 0.03, "isotope": "73Ge", "quadrupole_coupling_size_MHz": 35.3, "highest_NQR_line_MHz": 5.89}}}, "structure": {"cell": {"a": 3.213, "b": 10.235, "c": 6.902}, "sites": [["Co", "8f", 0, 0.1339, 0.0469], ["Hf", "4c", 0, 0.4679, 0.25], ["Ge", "4c", 0, 0.7415, 0.25]], "relaxed_in": "r²SCAN", "starting_structure": "a calculated one from the Alexandria database"}, "ground_state": {"method": "r²SCAN", "program": "dft", "energy_above_hull_meV_per_atom": 49, "magnetic_order": "antiferromagnetic"}, "notes_on_the_results": {"notes": ["By Löwdin's projections, Co's d orbitals hold 7.83 electrons, and dxy + dx²−y² − (dxz + dyz)/2 − dz² is +0.04, with z along the axis of Vzz. These counts move charge from anions to cations, so they compare only between sites with like neighbours, and to about 0.03 electron. A positive imbalance makes Vzz more positive, but uneven p orbitals, which aren't counted, often outweigh it.", "The remaining notes are on the crystal's structure and ground state.", "Another structure of this formula, one built by analogy with a form of Co₂TiGe, in space group Fm-3m, lies 9 meV per atom below the crystal.", "Calculated moments can open a gap as narrow as this crystal's in one that is really a metal, as r²SCAN's do in TaSe₂, though a real gap may also be wider."]}, "run_times": {"this_property": ["r²SCAN single point with electric field gradients (8 atoms, 400 k-points, spin-polarised): 2.6 min on 4 vCPUs (Intel Xeon).", "r²SCAN single point (8 atoms, 400 k-points, spin-polarised): 3.4 min on 4 vCPUs (Intel Xeon).", "Together these used 24 vCPU-minutes."]}}